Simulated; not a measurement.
{"formula": "BaGeN2", "space_group": "Cmce", "property": "Seebeck coefficient against doping and temperature", "of": {"carriers": "electrons"}, "method": {"name": "Boltzmann equation at a constant relaxation time, on HSE06's bands with spin–orbit coupling, as our own script fitted them to its levels and r²SCAN's", "program": "The DFT code and BoltzTraP2 26.3.1", "known_error": "In our only tests with gaps over 1 eV in r²SCAN, on three oxides and TiCoSb, whose gaps reach 2.2 eV, it fell short of all 14 measured coefficients, typically by a third."}, "notes": ["BoltzTraP2 interpolated the bands from 152 k-points that symmetry leaves distinct, and misses further points near the edges by about 1 meV.", "Each mass is that of one parabolic band with as many electrons and the same conductivity or Seebeck coefficient.", "The values without an axis are for grains of all orientations side by side.", "While one sign of carrier conducts, the coefficient depends on how the relaxation time changes with energy, and not on its length. The second set of values has scattering in proportion to the density of states, which in doped crystals missed measurements by more, nearly always falling short, and sometimes had the wrong sign.", "Doping only moves the Fermi level in the static crystal's bands, which is crude at 10²¹ per cm³. Phonon drag and polarons are left out, and whether the crystal can be so doped or so heated isn't calculated.", "The remaining notes are on the crystal's structure and ground state.", "The gap in r²SCAN is typically 20 to 30% too narrow, by our tests."], "values": {"net_doping_per_cm3": [1e+18, 1e+19, 1e+20, 1e+21], "seebeck_coefficient_microvolt_per_K": {"300 K": [-356, -171, -49, -48], "600 K": [-454, -261, -112, -84], "900 K": [-541, -347, -184, -112]}, "seebeck_coefficient_with_scattering_by_density_of_states_microvolt_per_K": {"300 K": [-304, -127, -19, 64], "600 K": [-394, -202, -43, 83], "900 K": [-459, -263, -87, 56]}, "seebeck_coefficient_by_axis_microvolt_per_K": {"a": {"300 K": [-354, -170, -48, -42], "600 K": [-450, -258, -107, -67], "900 K": [-532, -338, -173, -89]}, "b": {"300 K": [-358, -173, -50, -21], "600 K": [-454, -261, -104, -66], "900 K": [-533, -339, -172, -107]}, "c": {"300 K": [-356, -171, -50, -73], "600 K": [-458, -267, -131, -110], "900 K": [-564, -371, -216, -132]}}, "conductivity_over_relaxation_time_1e18_per_ohm_m_s": {"300 K": [0.081, 0.79, 6.8, 22], "600 K": [0.072, 0.7, 5.6, 21], "900 K": [0.053, 0.52, 4.2, 20]}, "conductivity_over_relaxation_time_by_axis_1e18_per_ohm_m_s": {"a": {"300 K": [0.076, 0.74, 6.1, 18], "600 K": [0.067, 0.65, 5.1, 17], "900 K": [0.048, 0.47, 3.7, 15]}, "b": {"300 K": [0.11, 1.0, 9.4, 21], "600 K": [0.095, 0.94, 7.5, 21], "900 K": [0.069, 0.67, 5.3, 21]}, "c": {"300 K": [0.06, 0.59, 4.9, 26], "600 K": [0.054, 0.53, 4.3, 25], "900 K": [0.042, 0.41, 3.5, 22]}}, "fermi_level_above_the_conduction_band_bottom_eV": {"300 K": [-0.04, 0.03, 0.2, 0.41], "600 K": [-0.14, -0.01, 0.17, 0.39], "900 K": [-0.29, -0.1, 0.1, 0.35]}, "conductivity_mass_in_electron_masses": {"300 K": [0.35, 0.36, 0.41, 1.3], "600 K": [0.39, 0.4, 0.5, 1.3], "900 K": [0.53, 0.55, 0.67, 1.4]}, "seebeck_mass_in_electron_masses": {"300 K": [0.34, 0.35, 0.36, 1.6], "600 K": [0.37, 0.37, 0.45, 1.5], "900 K": [0.48, 0.49, 0.6, 1.4]}, "highest_power_factor_over_relaxation_time_1e10_W_per_m_K2_s": {"300 K": 5.0, "600 K": 15, "900 K": 25}, "doping_at_that_power_factor_per_cm3": {"300 K": 1e+21, "600 K": 1e+21, "900 K": 1e+21}, "seebeck_coefficient_at_that_power_factor_microvolt_per_K": {"300 K": -48, "600 K": -84, "900 K": -112}, "with_a_coefficient_of_at_least_100_microvolt_per_K": {"highest_power_factor_over_relaxation_time_1e10_W_per_m_K2_s": {"300 K": 2.4, "600 K": 7.3}, "doping_at_that_power_factor_per_cm3": {"300 K": 2e+19, "600 K": 1e+20}, "seebeck_coefficient_at_that_power_factor_microvolt_per_K": {"300 K": -130, "600 K": -101}}, "gap_of_these_bands_eV": 3.41}, "structure": {"cell": {"a": 5.807, "b": 11.868, "c": 7.701}, "sites": [["Ba", "8f", 0, 0.1715, 0.0714], ["Ge", "8f", 0, 0.0554, 0.6453], ["N", "8e", 0.25, 0.3775, 0.25], ["N", "8f", 0, 0.1004, 0.4066]], "relaxed_in": "r²SCAN", "starting_structure": "a calculated one from the Open Quantum Materials Database"}, "ground_state": {"method": "r²SCAN", "program": "dft", "energy_above_hull_meV_per_atom": 0, "magnetic_order": "none"}, "notes_on_the_results": {"notes": ["The bands are r²SCAN's, corrected by a fit to HSE06's own levels at 38 k-points. Near the edges the fit misses a point that is left out of it by about 3 meV, on average.", "The bands have a gap of 3.41 eV, against a gap of 2.70 eV in r²SCAN with spin–orbit coupling.", "Within 0.3 eV of their bottom, the conduction bands have minima at Γ (one valley).", "The highest power factor is sought among the dopings of 10¹⁷ to 10²¹ per cm³ that give the coefficient the carriers' own sign, and leave the Fermi level within 0.5 eV of the gap. At 300, 600 and 900 K it is still rising at one of those limits. At 300 and 600 K its coefficient is under 100 μV/K in size, so the carriers' own conduction of heat would leave a poor thermoelectric."]}, "run_times": {"this_property": ["r²SCAN+SOC single point with band energies, 6 runs (16 atoms, 45 k-points): from 8 s (bands at 8 k-points) to 27 s (bands at 59 k-points) on 16 vCPUs (AMD EPYC), summing to 1.8 min.", "Gaussian-process model of a hybrid's correction to the bands, 3 runs: 1 to 2 s each on 4 vCPUs (AMD EPYC), summing to 5 s.", "HSE06+SOC single point with band energies, 3 runs (16 atoms, 3×3×3 k-mesh, light settings): from 63 s (bands at 9 k-points) to 72 s (bands at 12 k-points) on 32 vCPUs (AMD EPYC), summing to 3.3 min.", "BoltzTraP2, band interpolation and Boltzmann transport (16 atoms, 13 bands, 152 irreducible k-points): 6 s on 4 vCPUs (AMD EPYC).", "BoltzTraP2, band interpolation and search for valleys (16 atoms, 13 bands, 152 irreducible k-points): 3 s on 4 vCPUs (AMD EPYC).", "Together these used 2.3 vCPU-hours."]}}